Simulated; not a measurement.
{"title": "HCl breaking the last Si–C back bond of (*CH₂)SiF(CH₃)₂, on α-cristobalite SiO₂(101) with 4.9 single silanols per nm²", "sort": "cleavage of the last back bond", "process": "chemical etching, by neutral molecules or atoms in a vacuum, with no ions, light or solvent", "equation": "(*CH₂)SiF(CH₃)₂ + HCl(g) → *CH₃ + SiClF(CH₃)₂(g)", "notation": "A star marks an atom that is bound to the rest of the solid, a dot a dangling bond, and (g) one molecule or atom in the gas.", "surface": "α-cristobalite SiO₂(101) with 4.9 single silanols per nm². In place of one OH, a further Si atom with CH₃, CH₃ and F was bound to the surface through CH₂.", "molecules": ["HCl, hydrogen chloride"], "series": [{"series": "A molecule breaks one of a surface atom's bonds (the proton's relay: none; the surface: α-cristobalite SiO₂(101) with 4.9 single silanols per nm²; the site: 1; the bond: to *CH₂ (a back bond); the atom's end groups: F(CH₃)₂; the atom's bonds to the solid: 1; the added atom: Si through CH₂)", "what_changes": "the etchant", "here": "HCl"}, {"series": "A molecule breaks one of a surface atom's bonds (the etchant: HCl; the proton's relay: none; the surface: α-cristobalite SiO₂(101) with 4.9 single silanols per nm²; the site: 1; the bond: to *CH₂ (a back bond); the atom's bonds to the solid: 1; the added atom: Si through CH₂)", "what_changes": "the atom's end groups", "here": "F(CH₃)₂"}], "method": {"slab": "The slab was cut from the bulk crystal, with two sheets of tetrahedra. Its lowest layers are held at the bulk's places, and their cut bonds are capped with H. Its top was annealed with the learned potential PET-MAD-S 1.6, and r²SCAN+rVV10 then chose among several forms. For this record DFT relaxed all but the 40 held atoms of the slab's 123 (Si₃₃C₃H₂₃O₆₃F), in a periodic cell of 12.86 by 12.86 Å at 99° (1.63 nm²) that is 25 Å high. The cell's sides and the held atoms' places were set beforehand, with our DFT code, another plane-wave PAW code.", "dft": "Plane-wave PAW DFT in VASP 6.6.1, with a cutoff of 500 eV, the Γ point alone, Gaussian smearing of 0.01 eV and a dipole correction. Each gas is one molecule in a box, at the same cutoff. The PAW datasets are VASP's C_GW_new, Cl_h, F_GW_new, H_GW, O_GW_new and Si, whose projectors are applied in real space on slabs. Structures were converged on r²SCAN+rVV10's own forces, to 0.03 eV/Å unless a doubt says otherwise, by our optimiser, in which a learned potential only chooses the next point. A few later relaxations took BFGS steps instead. Each energy is then a single point from a fresh start, with its total moment held at a whole number. Where a closed shell on a slab had orbitals that polarise easily, or a narrow gap, a start with opposed moments was tried too, and a triplet if that won, if the gap was narrow or, in r²SCAN+rVV10, if one atom had filled and empty levels close together. A molecule with a small gap was tried at other total moments. Other methods began from r²SCAN+rVV10's moments, and on a slab kept an open shell's total. The lowest state is given, and that search can miss a lower one. The values in HSE06-D3(BJ), rev-vdW-DF2 and RPBE are such single points on r²SCAN+rVV10's structures, and not those methods' own minima or saddles. RPBE has no dispersion term, so can put a state that dispersion binds, as it does a large adsorbed molecule, far too high. Short launches in RPBE start each run, seed its spins, and print the charges of r²SCAN+rVV10's orbitals, which they then hold still. Their energies and forces, of which VASP can warn, aren't used. HSE06's exact exchange is on VASP's coarser grid (PRECFOCK = Fast), which by an estimate puts about 1% of such cases off by 0.02 to 0.05 eV, or over 10% of a small value.", "search": "Paths were searched with the potential PET-MAD (PET-MAD-S 1.6, learned from r²SCAN without spin), with D3(BJ) added. From 1 choice of reacting atoms it relaxed 167 poses with the bonds half made, tried to climb from 17 of them to saddles, and drove the bonds from 16 other starts, and found 32 paths, repeats included. 2 of the lowest paths were then tried in DFT. The record gives one that runs downhill from the gas if there is one, and otherwise the lowest, preferring those without side reactions. Each saddle has a negative curvature in DFT, and was followed down on both sides. A lower path, or another reaction altogether, may exist. Any barrier between the gas and the path's start wasn't searched for in DFT. Beside those counts, a second search from 36 new starts, with another learned potential, offered DFT one further path. The path that is given came from it. The lowest product was also sought by a second search, from new starts. Adsorbed forms were then sought again, by 268 relaxations on PET-MAD, this time also keeping those in which a proton passes to a base. DFT relaxed none of the new forms. DFT also relaxed an adsorbed form that was built from a like step's. That gave the adsorbed complex. That further search for adsorbed forms also began on O atoms within 5.8 Å of the reacting atom, as it did in only a few like steps.", "clusters": "A value “on a cluster” is the slab's in HSE06-D3(BJ), plus the named method's less HSE06-D3(BJ)'s on C3H12ClFSi2, which is cut from each structure around the reacting atoms, with H on its 3 cut bonds. A gas is its own cluster. Those runs are PySCF's, all-electron and scalar-relativistic (X2C), with density fitting and no counterpoise correction. The functionals are in x2c-TZVPPall with added diffuse functions, and the VV10 and rVV10 terms are evaluated on densities that were converged without them. CCSD(T) is on restricted Hartree–Fock orbitals in x2c-TZVPPall, with a frozen core, and without the empty natural orbitals that MP2 and HSE06 hardly fill. MP2 adds those orbitals and the step to x2c-QZVPPall with diffuse functions, without extrapolating. Whatever the cluster leaves out, such as most of a molecule's binding by dispersion, stays the hybrid's. As a test of the cut, the change from r²SCAN+rVV10 to HSE06-D3(BJ) in the reaction energy differs by 0.04 eV between cluster and slab, or 6% of that value. In six steps of deposition, ωB97M-V's values on a cluster lay a mean 0.07 eV (6%) from its values on the whole slab in our DFT code, mostly binding more, and 0.19 eV (25%) for one adsorption.", "zero_point_terms": "They are harmonic, from the vibrations of 16 atoms at and around the reacting bonds, with all the others held. DFT's are from central differences of 0.03 Å, which soften the turning of an X–H, so that a free H₂'s or HF's reads up to about 200i cm⁻¹. "}, "known_errors": ["Where 17 saddles from the same search were set against experiments, mostly for small molecules on silicon and metals, r²SCAN+rVV10's energy from the gas was off by 0.38 eV on average (70% of their mean size), and too low in 16. Against seven measured activation energies of eliminations from silanes, halodisilanes and germanes in the gas, r²SCAN+rVV10 with zero-point terms was off by 0.18 eV on average (8%), and missed our mark on the changes between like reactions (0.28 eV off, or about 100% of their mean size). On those molecules ωB97M-V (7%) and CCSD(T) (5%) met our marks. The highest step of one atom's removal didn't predict the measured activation energies of eight whole etches of Si and SiO₂, and missed our mark. Three of those, all by halogens or their atoms, had a stage for which no path to a stable product was found, and the other five were off by 0.8 eV on average (about 80%). These checks, and any counts of repeated searches, are from calculations in our DFT code, another code. The quickest 26 of 28 steps that were searched afresh in both codes had the same sort of outcome, though in one a search found only a part of the path. Their r²SCAN+rVV10 barriers and other energies differed by a mean 0.018 eV (under 2%), and by at most 0.05 eV but for two reaction energies (0.13 and 0.28 eV), whose searches probably found different products. The other 2 weren't compared.", "In a random 44 steps with a whole barrier, a harder search from another seed moved that by a mean 0.04 eV (3%), and lowered no highest saddle by over 0.05 eV, but in two it found only a barrier 0.3 or 0.5 eV (5 or 48%) higher. Of eight with a partial or stray path, it lowered one by 1.05 eV (75% of those barriers' mean). Of 11 with no barrier, it gave a saddle in one. ", "Energies are electronic ones, extrapolated to no smearing, with no zero-point, thermal or entropy terms and no spin–orbit coupling. They hold for this slab and coverage, and the slab's size wasn't varied for this case.", "A lower adsorbed form may still lie nearby. "], "reacting_bonds": {"mechanism_searched": "The reacting Si atom gains Cl, and the C atom from which it parts gains H.", "site_and_mechanism": "directly", "bonds_to_form": ["Si112–Cl124", "C111–H125"], "bonds_to_break": ["Cl124–H125", "Si112–C111"]}, "outcome": "One saddle was found on the path.", "values": [{"quantity": "barrier", "definition": "The energy of the saddle less that of the adsorbed complex. The path itself starts 0.16 eV above the latter, and no barrier between those two was calculated.", "eV": {"r²SCAN+rVV10": 1.79, "CCSD(T) on a cluster": null, "HSE06-D3(BJ)": 1.89, "rev-vdW-DF2": 1.76, "RPBE": 1.96, "ωB97M-V on a cluster": null}, "agreement": "The slab's 3 methods with dispersion span 0.13 eV, or 7% of r²SCAN+rVV10's value.", "zero_point_term_to_add_eV": {"r²SCAN+rVV10": -0.01}}, {"quantity": "saddle's energy from the gas", "definition": "The energy of the saddle less that of the reactants apart. It's negative where the saddle lies below the gas's level.", "eV": {"r²SCAN+rVV10": 1.32, "CCSD(T) on a cluster": 1.66, "HSE06-D3(BJ)": 1.41, "rev-vdW-DF2": 1.3, "RPBE": 1.74, "ωB97M-V on a cluster": 1.54}, "agreement": "The slab's 3 methods with dispersion agree on the sign, and span 0.11 eV, or 8% of r²SCAN+rVV10's value. RPBE, without dispersion, has the same sign as r²SCAN+rVV10.", "zero_point_term_to_add_eV": {"r²SCAN+rVV10": 0.03}}, {"quantity": "reverse barrier", "definition": "The energy of the saddle less that of the path's end.", "eV": {"r²SCAN+rVV10": 2.41, "CCSD(T) on a cluster": 2.69, "HSE06-D3(BJ)": 2.46, "rev-vdW-DF2": 2.34, "RPBE": 2.64, "ωB97M-V on a cluster": 2.58}, "agreement": "The slab's 3 methods with dispersion span 0.12 eV, or 5% of r²SCAN+rVV10's value.", "zero_point_term_to_add_eV": {"r²SCAN+rVV10": -0.09}}, {"quantity": "adsorption energy", "definition": "The energy of the adsorbed complex less that of the reactants apart. It's negative where the gas binds, before it reacts. Only places near the reacting sites were searched.", "eV": {"r²SCAN+rVV10": -0.47, "CCSD(T) on a cluster": null, "HSE06-D3(BJ)": -0.48, "rev-vdW-DF2": -0.46, "RPBE": -0.22, "ωB97M-V on a cluster": null}, "agreement": "The slab's 3 methods with dispersion agree on the sign, and span 0.02 eV, or 4% of r²SCAN+rVV10's value. RPBE, without dispersion, has the same sign as r²SCAN+rVV10.", "zero_point_term_to_add_eV": {"r²SCAN+rVV10": 0.04}}, {"quantity": "reaction energy", "definition": "The energy of the products apart less that of the reactants apart. It's negative where the step releases energy. The surface after was relaxed from this path's end, and may not be in its lowest form.", "eV": {"r²SCAN+rVV10": -0.66, "CCSD(T) on a cluster": -0.57, "HSE06-D3(BJ)": -0.58, "rev-vdW-DF2": -0.65, "RPBE": -1.11, "ωB97M-V on a cluster": -0.58}, "agreement": "The slab's 3 methods with dispersion agree on the sign, and span 0.08 eV, or 12% of r²SCAN+rVV10's value. RPBE, without dispersion, has the same sign as r²SCAN+rVV10.", "zero_point_term_to_add_eV": {"r²SCAN+rVV10": 0.1}}, {"quantity": "reaction energy before anything leaves", "definition": "The energy of the path's end less that of the reactants apart.", "eV": {"r²SCAN+rVV10": -1.09, "CCSD(T) on a cluster": -1.02, "HSE06-D3(BJ)": -1.05, "rev-vdW-DF2": -1.03, "RPBE": -0.9, "ωB97M-V on a cluster": -1.04}, "agreement": "The slab's 3 methods with dispersion agree on the sign, and span 0.06 eV, or 6% of r²SCAN+rVV10's value. RPBE, without dispersion, has the same sign as r²SCAN+rVV10.", "zero_point_term_to_add_eV": {"r²SCAN+rVV10": 0.12}}, {"quantity": "desorption energy of what leaves", "definition": "The energy of the products apart less that of the path's end. It includes the surface's relaxation afterwards, and no barrier to it was searched for.", "eV": {"r²SCAN+rVV10": 0.42, "CCSD(T) on a cluster": 0.45, "HSE06-D3(BJ)": 0.48, "rev-vdW-DF2": 0.38, "RPBE": -0.21, "ωB97M-V on a cluster": 0.46}, "agreement": "The slab's 3 methods with dispersion agree on the sign, and span 0.10 eV, or 24% of r²SCAN+rVV10's value. RPBE, without dispersion, has the opposite sign to r²SCAN+rVV10.", "zero_point_term_to_add_eV": {"r²SCAN+rVV10": -0.02}}], "rate_constants": {"about": "log₁₀ of rates in s⁻¹ over one saddle at one site, by harmonic transition-state theory. Each takes its method's energies, and r²SCAN+rVV10's quantum vibrations of the atoms that the zero-point terms cover, with those under 50 cm⁻¹ raised to that. The spread is that of the methods with dispersion. It isn't the whole error, since tunnelling, other paths, anharmonic motion and the other atoms' entropy are left out. None is given where a barrier is too low for the theory, or from a molecule that the method binds by under 3kT. They haven't been checked against measurements, and aren't rates of growth or etching.", "tables": [{"of": "From the gas over the saddle. It's for a free site and an ideal gas at 1 Torr, and holds while adsorbed molecules mostly desorb again. None is given where they would mostly fill the site.", "rates": [{"celsius": 25, "log10_per_second": {"r²SCAN+rVV10": -20.3, "CCSD(T) on a cluster": -26.1, "HSE06-D3(BJ)": -21.8, "rev-vdW-DF2": -20.0, "RPBE": -27.3, "ωB97M-V on a cluster": -24.0}, "spread_in_decades": 6.1}, {"celsius": 250, "log10_per_second": {"r²SCAN+rVV10": -10.6, "CCSD(T) on a cluster": -13.9, "HSE06-D3(BJ)": -11.4, "rev-vdW-DF2": -10.4, "RPBE": -14.6, "ωB97M-V on a cluster": -12.7}, "spread_in_decades": 3.5}, {"celsius": 600, "log10_per_second": {"r²SCAN+rVV10": -5.3, "CCSD(T) on a cluster": -7.3, "HSE06-D3(BJ)": -5.8, "rev-vdW-DF2": -5.2, "RPBE": -7.7, "ωB97M-V on a cluster": -6.6}, "spread_in_decades": 2.1}]}, {"of": "From the adsorbed complex over the saddle. The molecule can desorb instead, so this doesn't rank gases by how readily they react.", "rates": [{"celsius": 25, "log10_per_second": {"r²SCAN+rVV10": -18.1, "HSE06-D3(BJ)": -19.8, "rev-vdW-DF2": -17.5, "RPBE": -21.0}, "spread_in_decades": 2.3}, {"celsius": 250, "log10_per_second": {"r²SCAN+rVV10": -5.1, "HSE06-D3(BJ)": -6.1, "rev-vdW-DF2": -4.8, "RPBE": -6.7}, "spread_in_decades": 1.3}, {"celsius": 600, "log10_per_second": {"r²SCAN+rVV10": 1.8, "HSE06-D3(BJ)": 1.2, "rev-vdW-DF2": 2.0, "RPBE": null}, "spread_in_decades": 0.8}]}, {"of": "Backwards from the path's end over the saddle. The molecule can desorb instead, so this doesn't rank gases by how readily they react.", "rates": [{"celsius": 25, "log10_per_second": {"r²SCAN+rVV10": -27.6, "CCSD(T) on a cluster": -32.3, "HSE06-D3(BJ)": -28.5, "rev-vdW-DF2": -26.4, "RPBE": null, "ωB97M-V on a cluster": -30.5}, "spread_in_decades": 5.9}, {"celsius": 250, "log10_per_second": {"r²SCAN+rVV10": -10.9, "CCSD(T) on a cluster": -13.6, "HSE06-D3(BJ)": -11.4, "rev-vdW-DF2": -10.2, "RPBE": null, "ωB97M-V on a cluster": -12.5}, "spread_in_decades": 3.4}, {"celsius": 600, "log10_per_second": {"r²SCAN+rVV10": -2.0, "CCSD(T) on a cluster": -3.6, "HSE06-D3(BJ)": -2.3, "rev-vdW-DF2": -1.6, "RPBE": null, "ωB97M-V on a cluster": -3.0}, "spread_in_decades": 2.0}]}]}, "notes": ["A separate search over sites and conformers found no product of this equation alone that lies more than 0.05 eV below this path's.", "CCSD(T) on a cluster gave no energy for the adsorbed complex. That calculation wasn't run.", "ωB97M-V on a cluster gave no energy for the adsorbed complex. That calculation wasn't run."], "states": {"about": "All of these are r²SCAN+rVV10's, unless a key names another method. An atom's number is its place in the cell, and a bonded neighbour is any atom within about 1.3 times the sum of the covalent radii, which at a saddle can be a mere contact. Energies count from the surface before the step, with any arriving gas far away. An imaginary wavenumber is from DFT's curvature along a direction that the optimiser's model gave, so its size is roughly a lower limit. Stiff vibrations are the harmonic ones above 1300 cm⁻¹, of the atoms around the reacting bonds alone. A slab's gap and edges are those of the whole thin slab at its k-points, surface states and underside included, so they aren't the material's own. Where a molecule has no bound empty level, its LUMO is a state of its box. The dipole is the whole cell's, and is positive where its positive end is on top. Bader's charges are from VASP's smooth valence density, in basins that critic2 found, and in tests lay up to 0.23 e from those of our DFT code (about 6% of Si's, and 10% of H's). ", "in_order": [{"state": "the surface before the step", "is": "a minimum", "lengths_Å": {"Si112–C111": 1.86}, "bonded_neighbours_Å": {"C111": "H123 1.10, H122 1.10, Si81 1.84, Si112 1.86", "Si112": "F121 1.65, C113 1.85, C117 1.85, C111 1.86"}, "bader_charges_e": {"C111": -1.48, "Si112": 2.9}, "gap_eV": {"r²SCAN+rVV10": 6.52, "HSE06-D3(BJ)": 7.31}, "band_edges_from_the_vacuum_eV": {"r²SCAN+rVV10": {"highest_filled": -7.63, "lowest_empty": -1.11}, "HSE06-D3(BJ)": {"highest_filled": -8.31, "lowest_empty": -1.0}}, "dipole_e_Å": 0.33, "angles_deg": {"Si112–C111–Si81": 113}}, {"state": "the arriving gas", "is": "a molecule of HCl", "lengths_Å": {"Cl124–H125": 1.28}, "stiff_vibrations_per_cm": [2979], "bonded_neighbours_Å": {"Cl124": "H125 1.28", "H125": "Cl124 1.28"}, "bader_charges_e": {"Cl124": -0.3, "H125": 0.3}, "homo_lumo_gap_eV": {"r²SCAN+rVV10": 7.79, "HSE06-D3(BJ)": 8.3}}, {"state": "the adsorbed complex", "is": "a minimum off the path, the lowest that was found with the gas whole, which may lie at another site", "energy_eV": -0.47, "lengths_Å": {"Cl124–H125": 1.38, "H125–O105": 1.47, "Cl124–H104": 2.22}, "bonded_neighbours_Å": {"H104": "O100 0.97", "O105": "H108 0.98, Si82 1.65", "Cl124": "H125 1.38", "H125": "Cl124 1.38"}, "bader_charges_e": {"H104": 0.7, "O105": -1.46, "Cl124": -0.52, "H125": 0.49, "sum over the atoms from the gas": -0.03}, "gap_eV": {"r²SCAN+rVV10": 6.36, "HSE06-D3(BJ)": 7.17}, "dipole_e_Å": 0.2}, {"state": "the path's start", "is": "a minimum", "energy_eV": -0.31, "lengths_Å": {"Si112–Cl124": 4.14, "C111–H125": 3.06, "Cl124–H125": 1.29, "Si112–C111": 1.86}}, {"state": "the saddle", "is": "a saddle", "energy_eV": 1.32, "lengths_Å": {"Si112–Cl124": 2.5, "C111–H125": 1.26, "Cl124–H125": 1.74, "Si112–C111": 2.13}, "angles_deg": {"H125–Cl124–Si112": 47, "C111–Si112–Cl124": 80, "Cl124–H125–C111": 172, "Si112–C111–H125": 58}, "imaginary_wavenumber_per_cm": 389, "bonded_neighbours_Å": {"C111": "H122 1.09, H123 1.11, H125 1.26, Si81 1.87, Si112 2.13", "Si112": "F121 1.69, H125 1.82, C117 1.85, C113 1.85, C111 2.13, Cl124 2.50", "Cl124": "Si112 2.50", "H125": "C111 1.26, Si112 1.82"}, "bader_charges_e": {"C111": -1.25, "Si112": 2.83, "Cl124": -0.66, "H125": 0.24}, "gap_eV": {"r²SCAN+rVV10": 5.74, "HSE06-D3(BJ)": 6.56}, "dipole_e_Å": -0.04}, {"state": "the path's end", "is": "a minimum", "energy_eV": -1.09, "lengths_Å": {"Si112–Cl124": 2.05, "C111–H125": 1.09, "Cl124–H125": 3.3, "Si112–C111": 4.51}, "bonded_neighbours_Å": {"C111": "H125 1.09, H123 1.09, H122 1.09, Si81 1.84", "Si112": "F121 1.62, C117 1.84, C113 1.84, Cl124 2.05", "Cl124": "Si112 2.05", "H125": "C111 1.09"}, "bader_charges_e": {"C111": -0.76, "Si112": 2.93, "Cl124": -0.76, "H125": 0.04}, "gap_eV": {"r²SCAN+rVV10": 6.61, "HSE06-D3(BJ)": 7.36}, "dipole_e_Å": 0.45}, {"state": "the surface after the step", "is": "a minimum", "lengths_Å": {"C111–H125": 1.09}, "stiff_vibrations_per_cm": [1432, 1441, 3029, 3111, 3118], "bonded_neighbours_Å": {"C111": "H122 1.09, H123 1.09, H125 1.09, Si81 1.83", "H125": "C111 1.09"}, "bader_charges_e": {"C111": -0.72, "H125": -0.04}, "gap_eV": {"r²SCAN+rVV10": 6.63, "HSE06-D3(BJ)": 7.56}, "band_edges_from_the_vacuum_eV": {"r²SCAN+rVV10": {"highest_filled": -7.98, "lowest_empty": -1.35}, "HSE06-D3(BJ)": {"highest_filled": -8.83, "lowest_empty": -1.27}}, "dipole_e_Å": 0.15}, {"state": "the leaving gas", "is": "a molecule of SiC₂H₆ClF", "lengths_Å": {"Si112–Cl124": 2.06}, "bonded_neighbours_Å": {"Si112": "F121 1.60, C117 1.84, C113 1.84, Cl124 2.06", "Cl124": "Si112 2.06"}, "bader_charges_e": {"Si112": 2.94, "Cl124": -0.77}, "homo_lumo_gap_eV": {"r²SCAN+rVV10": 7.41, "HSE06-D3(BJ)": 7.71}}]}, "structures": {"about": "Positions in Å of the reacting groups and the atoms that hold them, with the vacuum along +z. The minima and saddles are r²SCAN+rVV10's. The slab is periodic in its plane, so two bonded atoms may be printed a cell apart.", "the path's start": "Si81 5.11 12.29 12.80; C111 4.87 11.58 14.47; Si112 4.27 12.82 15.72; C113 4.40 12.18 17.45; H114 5.45 12.08 17.73; H115 3.93 12.86 18.17; H116 3.92 11.20 17.55; C117 4.95 14.53 15.51; H118 6.03 14.54 15.65; H119 4.73 14.93 14.51; H120 4.51 15.21 16.25; F121 2.66 12.96 15.40; H122 4.14 10.76 14.42; H123 5.81 11.14 14.82; Cl124 8.34 12.19 15.37; H125 7.75 12.61 14.30", "the saddle": "Si81 5.09 12.32 12.79; C111 5.00 11.58 14.50; Si112 4.35 13.07 15.87; C113 3.88 12.45 17.55; H114 4.36 13.07 18.31; H115 2.79 12.47 17.68; H116 4.23 11.43 17.71; C117 4.74 14.82 15.41; H118 5.53 14.86 14.67; H119 3.86 15.34 15.02; H120 5.11 15.34 16.30; F121 2.84 12.92 15.14; H122 4.17 10.90 14.71; H123 5.87 10.88 14.48; Cl124 6.74 12.83 16.59; H125 5.75 12.00 15.41", "the path's end": "Si81 5.06 12.30 12.82; C111 4.92 11.51 14.48; Si112 4.40 15.57 16.38; C113 4.08 15.28 18.17; H114 4.76 15.89 18.79; H115 3.05 15.55 18.43; H116 4.24 14.23 18.43; C117 4.08 17.28 15.78; H118 4.46 17.41 14.76; H119 3.01 17.51 15.79; H120 4.59 18.00 16.42; F121 3.43 14.55 15.57; H122 4.23 10.66 14.46; H123 5.90 11.13 14.79; Cl124 6.30 14.97 15.91; H125 4.59 12.23 15.23"}, "run_times": ["relaxations with the learned potential PET-MAD and D3(BJ) (123 atoms): 266 s on 8 vCPUs (AMD EPYC).", "search for the step's paths with the learned potential PET-MAD and D3(BJ) (125 atoms): 1,868 s on 16 vCPUs (Intel Xeon).", "starts for a second search with the learned potential PET-MAD and D3(BJ) (125 atoms): 237 s on 8 vCPUs (Intel Xeon).", "searches for saddles and their ends with a learned potential, and not DFT (125 atoms): 34 s on one shared H100.", "single points on a second search's paths with the learned potential PET-MAD and D3(BJ) (125 atoms): 109 s on 4 vCPUs (AMD EPYC).", "search for the lowest product with the learned potential PET-MAD and D3(BJ) (125 atoms): 647 s on 16 vCPUs (AMD EPYC).", "first guesses at the step's saddles with the learned potential PET-MAD and D3(BJ) (125 atoms): 442 s on 16 vCPUs (AMD EPYC).", "relaxations with a learned potential, and not DFT (114 atoms): 31 s on one shared H100.", "checks of the proposed structures with the learned potential PET-MAD and D3(BJ) (125 atoms): 42 s on 8 vCPUs (Intel Xeon).", "search for adsorbed complexes with the learned potential PET-MAD and D3(BJ), 2 runs (125 atoms): 538 to 635 s each on 16 vCPUs (AMD EPYC).", "single points of a molecule or a capped cluster in HSE06-D3(BJ), ωB97M-V, r²SCAN+rVV10, in a triple-zeta basis, in PySCF, 6 runs (2 to 19 atoms): 6 to 126 s each on 8 vCPUs (AMD EPYC, Intel Xeon).", "CCSD(T) of a molecule or a capped cluster in a triple-zeta basis, with MP2 in a quadruple-zeta one, in PySCF, 4 runs (2 to 17 atoms): 8 to 164 s each on 8 vCPUs (AMD EPYC, Intel Xeon).", "CCSD(T) of a molecule or a capped cluster in a triple-zeta basis, with MP2 in a quadruple-zeta one, in PySCF, 2 runs (19 atoms): 181 to 368 s each on 16 vCPUs (AMD EPYC)."]}